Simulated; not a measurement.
{"material": "amorphous Ti₀.₉P₀.₁O₂.₀₅ on GaN", "family": "amorphous insulators on GaN and silicon carbide", "design": {"channel": "GaN", "host": "Ti", "guest": "P", "share": 0.1, "nitrogen": 0}, "what": "one periodic stack of amorphous Ti₀.₉P₀.₁O₂.₀₅ and GaN(0001), with two interfaces", "formula": "Ga120Ti32H18N120O83P4", "method": "Quenched from the melt with the learned potential PET-MAD, and partly relaxed in r²SCAN with the channel's inner planes held. The barriers use this stack's line-up, HSE06 edges for the channel, and dielectric-dependent PBE0 edges for the vibrating glass. The channel is two mirrored halves, whose backs are capped with hydrogen and face each other across a gap.", "check_against_measurements": {"summary": "Barriers for holes were compared with 18 photoemission values from three groups, mostly of simple oxides on GaN. A change of insulator within one group's values was 0.63 eV off, against 1.03 eV for predicting no change, but among the metal oxides alone it was hardly better than predicting no change. Barriers for electrons failed the same check (1.6 eV off, no better than no change), and oxynitrides, the interface's own dipole and the other properties are unchecked.", "properties": {"barrier for holes": {"bar": "missed, with an error in a change of 0.63 eV, where 0.5 was allowed and predicting no change gives 1.03", "least_change_taken_as_resolved": "0.65 eV"}}, "failed": {"barrier for electrons": "an error in a change of 1.63 eV, against a bar of 0.50 and 1.60 for predicting no change"}}, "known_limit": "Against 12 measured cases on GaN and SiC, ten of this method's conduction edges were within about 0.8 eV, as often high as low. MgO's was about 3 eV too low, and that of an oxide of Al and Ti 1.5 eV too high. So a change in the barrier for electrons between insulators was no better than predicting none.", "caveats": ["By our own rule, a cell is partly crystallised if its cations' strongest Bragg peak is over half a perfect crystal's. Glassy ones have 0.15 to 0.4 of it, and some lie between.", "The hybrid's gaps of these glasses can miss those of real films by about 2 eV either way. Silica's is 9.9 eV against a measured 8.9 (Afanas'ev and Stesmans, 2000), and MgO's barriers on GaN are 2.3 eV for holes and 0.1 for electrons, against a measured 1.2 and 2.8 (Supardan and colleagues, 2019)."], "against_photoemission": "This very pair wasn't compared. In the check's TiO₂ on GaN, the insulator's conduction edge over the channel's valence edge is 0.53 eV above one group's measured value, and the barrier for holes is 0.34 eV above one group's measured value. This design may miss by another amount.", "quench_ps": 14.1, "partly_crystallised": false, "strongest_bragg_peak_of_the_cations": 0.328, "barriers_ev": {"electrons": 0.884, "holes": 1.073}, "r2scan_gap_at_one_k_point_ev": 2.429, "largest_force_left_ev_angstrom": 0.105, "structure_from_learned_potential": {"lattice_angstrom": [[9.567, 5.524, 0.0], [-9.567, 5.524, 0.0], [0.0, 0.0, 45.85]], "sites_fractional": [["Ga", 0.0037, 0.4992, 0.6118], ["Ga", 0.1687, 0.833, 0.6122], ["Ga", 0.0036, 0.9973, 0.6127], ["Ga", 0.171, 0.3384, 0.6119], ["Ga", 0.3465, 0.6707, 0.6082], ["Ga", 0.346, 0.1679, 0.6132], ["Ga", 0.5017, 0.4983, 0.6119], ["Ga", 0.6732, 0.8365, 0.6106], ["Ga", 0.5031, 0.9988, 0.6124], ["Ga", 0.6728, 0.3334, 0.6103], ["Ga", 0.8386, 0.6651, 0.6133], ["Ga", 0.8394, 0.1656, 0.6122], ["N", 0.1731, 0.6671, 0.599], ["N", 0.336, 0.9975, 0.5982], ["N", 0.1743, 0.1683, 0.601], ["N", 0.3368, 0.4982, 0.5962], ["N", 0.5095, 0.8402, 0.5957], ["N", 0.5063, 0.3349, 0.5974], ["N", 0.6709, 0.6659, 0.5994], ["N", 0.8418, 0.0021, 0.5971], ["N", 0.671, 0.1643, 0.5984], ["N", 0.8387, 0.5013, 0.5973], ["N", 0.0018, 0.8318, 0.5977], ["N", 0.0032, 0.3331, 0.5975], ["Ga", 0.167, 0.6668, 0.5556], ["Ga", 0.3338, 0.9995, 0.5556], ["Ga", 0.1678, 0.1668, 0.5565], ["Ga", 0.3337, 0.4991, 0.5546], ["Ga", 0.5018, 0.8351, 0.5543], ["Ga", 0.5005, 0.3335, 0.5553], ["Ga", 0.6674, 0.6662, 0.556], ["Ga", 0.8347, 0.0006, 0.5552], ["Ga", 0.6672, 0.1657, 0.5556], ["Ga", 0.834, 0.5006, 0.5552], ["Ga", 0.9997, 0.8329, 0.5555], ["Ga", 0.0002, 0.3332, 0.5553], ["N", 0.0, 0.5, 0.5413], ["N", 0.1667, 0.8333, 0.5413], ["N", 0.0, 0.0, 0.5413], ["N", 0.1667, 0.3333, 0.5413], ["N", 0.3333, 0.6667, 0.5413], ["N", 0.3333, 0.1667, 0.5413], ["N", 0.5, 0.5, 0.5413], ["N", 0.6667, 0.8333, 0.5413], ["N", 0.5, 0.0, 0.5413], ["N", 0.6667, 0.3333, 0.5413], ["N", 0.8333, 0.6667, 0.5413], ["N", 0.8333, 0.1667, 0.5413], ["Ga", 0.0, 0.5, 0.4987], ["Ga", 0.1667, 0.8333, 0.4987], ["Ga", 0.0, 0.0, 0.4987], ["Ga", 0.1667, 0.3333, 0.4987], ["Ga", 0.3333, 0.6667, 0.4987], ["Ga", 0.3333, 0.1667, 0.4987], ["Ga", 0.5, 0.5, 0.4987], ["Ga", 0.6667, 0.8333, 0.4987], ["Ga", 0.5, 0.0, 0.4987], ["Ga", 0.6667, 0.3333, 0.4987], ["Ga", 0.8333, 0.6667, 0.4987], ["Ga", 0.8333, 0.1667, 0.4987], ["N", 0.1667, 0.6667, 0.4847], ["N", 0.3333, 1.0, 0.4847], ["N", 0.1667, 0.1667, 0.4847], ["N", 0.3333, 0.5, 0.4847], ["N", 0.5, 0.8333, 0.4847], ["N", 0.5, 0.3333, 0.4847], ["N", 0.6667, 0.6667, 0.4847], ["N", 0.8333, 1.0, 0.4847], ["N", 0.6667, 0.1667, 0.4847], ["N", 0.8333, 0.5, 0.4847], ["N", 0.0, 0.8333, 0.4847], ["N", 1.0, 0.3333, 0.4847], ["Ga", 0.1667, 0.6667, 0.442], ["Ga", 0.3333, 1.0, 0.442], ["Ga", 0.1667, 0.1667, 0.442], ["Ga", 0.3333, 0.5, 0.442], ["Ga", 0.5, 0.8333, 0.442], ["Ga", 0.5, 0.3333, 0.442], ["Ga", 0.6667, 0.6667, 0.442], ["Ga", 0.8333, 1.0, 0.442], ["Ga", 0.6667, 0.1667, 0.442], ["Ga", 0.8333, 0.5, 0.442], ["Ga", 0.0, 0.8333, 0.442], ["Ga", 1.0, 0.3333, 0.442], ["N", 0.0, 0.5, 0.428], ["N", 0.1667, 0.8333, 0.428], ["N", 0.0, 0.0, 0.428], ["N", 0.1667, 0.3333, 0.428], ["N", 0.3333, 0.6667, 0.428], ["N", 0.3333, 0.1667, 0.428], ["N", 0.5, 0.5, 0.428], ["N", 0.6667, 0.8333, 0.428], ["N", 0.5, 0.0, 0.428], ["N", 0.6667, 0.3333, 0.428], ["N", 0.8333, 0.6667, 0.428], ["N", 0.8333, 0.1667, 0.428], ["Ga", 0.0, 0.5, 0.3854], ["Ga", 0.1667, 0.8333, 0.3854], ["Ga", 0.0, 0.0, 0.3854], ["Ga", 0.1667, 0.3333, 0.3854], ["Ga", 0.3333, 0.6667, 0.3854], ["Ga", 0.3333, 0.1667, 0.3854], ["Ga", 0.5, 0.5, 0.3854], ["Ga", 0.6667, 0.8333, 0.3854], ["Ga", 0.5, 0.0, 0.3854], ["Ga", 0.6667, 0.3333, 0.3854], ["Ga", 0.8333, 0.6667, 0.3854], ["Ga", 0.8333, 0.1667, 0.3854], ["N", 0.1667, 0.6667, 0.3714], ["N", 0.3333, 1.0, 0.3714], ["N", 0.1667, 0.1667, 0.3714], ["N", 0.3333, 0.5, 0.3714], ["N", 0.5, 0.8333, 0.3714], ["N", 0.5, 0.3333, 0.3714], ["N", 0.6667, 0.6667, 0.3714], ["N", 0.8333, 1.0, 0.3714], ["N", 0.6667, 0.1667, 0.3714], ["N", 0.8333, 0.5, 0.3714], ["N", 0.0, 0.8333, 0.3714], ["N", 1.0, 0.3333, 0.3714], ["H", 0.3333, 1.0, 0.3492], ["H", 0.1667, 0.1667, 0.3492], ["H", 0.3333, 0.5, 0.3492], ["H", 0.5, 0.8333, 0.3492], ["H", 0.6667, 0.6667, 0.3492], ["H", 0.6667, 0.1667, 0.3492], ["H", 0.8333, 0.5, 0.3492], ["H", 0.0, 0.8333, 0.3492], ["H", 1.0, 0.3333, 0.3492], ["Ga", 0.0029, 0.5028, 0.0021], ["Ga", 0.1671, 0.8331, 0.0007], ["Ga", 0.9941, 0.996, 0.0], ["Ga", 0.1585, 0.3299, 0.9987], ["Ga", 0.3325, 0.6677, 0.0018], ["Ga", 0.3318, 0.1639, 0.0012], ["Ga", 0.4894, 0.4964, 0.9995], ["Ga", 0.666, 0.8343, 0.0015], ["Ga", 0.4992, 0.9983, 0.0003], ["Ga", 0.664, 0.3377, 0.9978], ["Ga", 0.8381, 0.6692, 0.998], ["Ga", 0.8318, 0.1664, 0.0007], ["N", 0.1679, 0.6701, 0.0159], ["N", 0.3339, 0.9981, 0.0152], ["N", 0.1631, 0.1648, 0.0128], ["N", 0.324, 0.4963, 0.0144], ["N", 0.5002, 0.8341, 0.0153], ["N", 0.4983, 0.3346, 0.0134], ["N", 0.6649, 0.6628, 0.0117], ["N", 0.8309, 0.001, 0.0152], ["N", 0.6648, 0.1705, 0.0122], ["N", 0.8318, 0.5, 0.0128], ["N", 0.0007, 0.8334, 0.0141], ["N", 0.9962, 0.3323, 0.0147], ["Ga", 0.1673, 0.6677, 0.0575], ["Ga", 0.3333, 0.9991, 0.057], ["Ga", 0.1659, 0.1665, 0.056], ["Ga", 0.3317, 0.4991, 0.0567], ["Ga", 0.5, 0.8337, 0.0572], ["Ga", 0.5003, 0.3336, 0.0562], ["Ga", 0.6668, 0.6658, 0.0557], ["Ga", 0.8333, 0.0004, 0.0571], ["Ga", 0.6664, 0.1676, 0.0559], ["Ga", 0.8329, 0.5, 0.056], ["Ga", 0.0003, 0.8332, 0.0565], ["Ga", 0.0001, 0.3332, 0.0568], ["N", 0.0, 0.5, 0.0706], ["N", 0.1667, 0.8333, 0.0706], ["N", 0.0, 0.0, 0.0706], ["N", 0.1667, 0.3333, 0.0706], ["N", 0.3333, 0.6667, 0.0706], ["N", 0.3333, 0.1667, 0.0706], ["N", 0.5, 0.5, 0.0706], ["N", 0.6667, 0.8333, 0.0706], ["N", 0.5, 0.0, 0.0706], ["N", 0.6667, 0.3333, 0.0706], ["N", 0.8333, 0.6667, 0.0706], ["N", 0.8333, 0.1667, 0.0706], ["Ga", 0.0, 0.5, 0.1133], ["Ga", 0.1667, 0.8333, 0.1133], ["Ga", 0.0, 0.0, 0.1133], ["Ga", 0.1667, 0.3333, 0.1133], ["Ga", 0.3333, 0.6667, 0.1133], ["Ga", 0.3333, 0.1667, 0.1133], ["Ga", 0.5, 0.5, 0.1133], ["Ga", 0.6667, 0.8333, 0.1133], ["Ga", 0.5, 0.0, 0.1133], ["Ga", 0.6667, 0.3333, 0.1133], ["Ga", 0.8333, 0.6667, 0.1133], ["Ga", 0.8333, 0.1667, 0.1133], ["N", 0.1667, 0.6667, 0.1273], ["N", 0.3333, 1.0, 0.1273], ["N", 0.1667, 0.1667, 0.1273], ["N", 0.3333, 0.5, 0.1273], ["N", 0.5, 0.8333, 0.1273], ["N", 0.5, 0.3333, 0.1273], ["N", 0.6667, 0.6667, 0.1273], ["N", 0.8333, 1.0, 0.1273], ["N", 0.6667, 0.1667, 0.1273], ["N", 0.8333, 0.5, 0.1273], ["N", 0.0, 0.8333, 0.1273], ["N", 1.0, 0.3333, 0.1273], ["Ga", 0.1667, 0.6667, 0.1699], ["Ga", 0.3333, 1.0, 0.1699], ["Ga", 0.1667, 0.1667, 0.1699], ["Ga", 0.3333, 0.5, 0.1699], ["Ga", 0.5, 0.8333, 0.1699], ["Ga", 0.5, 0.3333, 0.1699], ["Ga", 0.6667, 0.6667, 0.1699], ["Ga", 0.8333, 1.0, 0.1699], ["Ga", 0.6667, 0.1667, 0.1699], ["Ga", 0.8333, 0.5, 0.1699], ["Ga", 0.0, 0.8333, 0.1699], ["Ga", 1.0, 0.3333, 0.1699], ["N", 0.0, 0.5, 0.1839], ["N", 0.1667, 0.8333, 0.1839], ["N", 0.0, 0.0, 0.1839], ["N", 0.1667, 0.3333, 0.1839], ["N", 0.3333, 0.6667, 0.1839], ["N", 0.3333, 0.1667, 0.1839], ["N", 0.5, 0.5, 0.1839], ["N", 0.6667, 0.8333, 0.1839], ["N", 0.5, 0.0, 0.1839], ["N", 0.6667, 0.3333, 0.1839], ["N", 0.8333, 0.6667, 0.1839], ["N", 0.8333, 0.1667, 0.1839], ["Ga", 0.0, 0.5, 0.2266], ["Ga", 0.1667, 0.8333, 0.2266], ["Ga", 0.0, 0.0, 0.2266], ["Ga", 0.1667, 0.3333, 0.2266], ["Ga", 0.3333, 0.6667, 0.2266], ["Ga", 0.3333, 0.1667, 0.2266], ["Ga", 0.5, 0.5, 0.2266], ["Ga", 0.6667, 0.8333, 0.2266], ["Ga", 0.5, 0.0, 0.2266], ["Ga", 0.6667, 0.3333, 0.2266], ["Ga", 0.8333, 0.6667, 0.2266], ["Ga", 0.8333, 0.1667, 0.2266], ["N", 0.1667, 0.6667, 0.2405], ["N", 0.3333, 1.0, 0.2405], ["N", 0.1667, 0.1667, 0.2405], ["N", 0.3333, 0.5, 0.2405], ["N", 0.5, 0.8333, 0.2405], ["N", 0.5, 0.3333, 0.2405], ["N", 0.6667, 0.6667, 0.2405], ["N", 0.8333, 1.0, 0.2405], ["N", 0.6667, 0.1667, 0.2405], ["N", 0.8333, 0.5, 0.2405], ["N", 0.0, 0.8333, 0.2405], ["N", 1.0, 0.3333, 0.2405], ["H", 0.3333, 1.0, 0.2628], ["H", 0.1667, 0.1667, 0.2628], ["H", 0.3333, 0.5, 0.2628], ["H", 0.5, 0.8333, 0.2628], ["H", 0.6667, 0.6667, 0.2628], ["H", 0.6667, 0.1667, 0.2628], ["H", 0.8333, 0.5, 0.2628], ["H", 0.0, 0.8333, 0.2628], ["H", 1.0, 0.3333, 0.2628], ["O", 0.0957, 0.3285, 0.865], ["O", 0.456, 0.7832, 0.8661], ["O", 0.9789, 0.4747, 0.6518], ["Ti", 0.0288, 0.6416, 0.7397], ["P", 0.6494, 0.3904, 0.9243], ["Ti", 0.0364, 0.4841, 0.8902], ["O", 0.3547, 0.45, 0.7056], ["O", 0.6996, 0.8763, 0.6503], ["Ti", 0.5374, 0.8323, 0.7823], ["O", 0.6816, 0.9227, 0.7014], ["O", 0.2204, 0.5716, 0.9092], ["O", 0.49, 0.6664, 0.8005], ["Ti", 0.5419, 0.2209, 0.6774], ["Ti", 0.6251, 0.7568, 0.8835], ["O", 0.2105, 0.6848, 0.7415], ["O", 0.6076, 0.618, 0.8624], ["O", 0.9167, 0.3535, 0.8052], ["Ti", 0.833, 0.9615, 0.8208], ["O", 0.3863, 0.6954, 0.6937], ["O", 0.2419, 0.3269, 0.9062], ["O", 0.1705, 0.143, 0.8668], ["O", 0.3409, 0.1301, 0.9628], ["O", 0.9938, 0.1743, 0.6985], ["O", 0.3477, 0.8348, 0.9169], ["Ti", 0.5647, 0.9581, 0.8459], ["O", 0.6632, 0.1967, 0.7578], ["O", 0.7694, 0.5228, 0.9106], ["P", 0.9738, 0.2344, 0.9398], ["Ti", 0.8295, 0.7059, 0.788], ["Ti", 0.9924, 0.3346, 0.6775], ["O", 0.4604, 0.4622, 0.6513], ["O", 0.4129, 0.1604, 0.6498], ["O", 0.4067, 0.2397, 0.7025], ["O", 0.0372, 0.6359, 0.9109], ["O", 0.9698, 0.3448, 0.9212], ["O", 0.1053, 0.2892, 0.9591], ["Ti", 0.5084, 0.8393, 0.9364], ["Ti", 0.8547, 0.3018, 0.768], ["Ti", 0.5223, 0.4465, 0.7126], ["O", 0.4815, 0.6909, 0.7474], ["O", 0.1816, 0.1732, 0.7406], ["O", 0.494, 0.6611, 0.915], ["Ti", 0.4293, 0.5119, 0.7761], ["O", 0.9598, 0.2318, 0.7547], ["P", 0.2171, 0.2986, 0.8727], ["O", 0.5526, 0.1029, 0.7079], ["O", 0.5316, 0.4618, 0.7504], ["O", 0.9644, 0.1398, 0.8241], ["O", 0.8708, 0.3661, 0.8681], ["O", 0.7217, 0.9436, 0.7899], ["O", 0.1779, 0.3942, 0.6513], ["O", 0.1919, 0.8334, 0.9598], ["O", 0.2302, 0.8658, 0.865], ["Ti", 0.8648, 0.0079, 0.6771], ["O", 0.1568, 0.9418, 0.7052], ["O", 0.8813, 0.8727, 0.7014], ["O", 0.6966, 0.5639, 0.8094], ["Ti", 0.9097, 0.7055, 0.9214], ["O", 0.6631, 0.3767, 0.9572], ["O", 0.982, 0.7141, 0.7695], ["O", 0.4207, 0.3963, 0.8042], ["O", 0.1401, 0.8322, 0.6517], ["O", 0.9517, 0.1144, 0.9191], ["Ti", 0.1874, 0.9893, 0.8824], ["O", 0.9181, 0.4622, 0.7499], ["Ti", 0.3092, 0.6044, 0.7284], ["Ti", 0.5431, 0.4657, 0.8352], ["Ti", 0.35, 0.5164, 0.6684], ["Ti", 0.1123, 0.29, 0.7325], ["O", 0.4158, 0.4631, 0.9621], ["O", 0.8414, 0.1618, 0.96], ["O", 0.9637, 0.6511, 0.702], ["O", 0.4966, 0.9889, 0.959], ["O", 0.5181, 0.3994, 0.9164], ["Ti", 0.712, 0.7857, 0.7212], ["Ti", 0.1862, 0.6604, 0.941], ["O", 0.9838, 0.9665, 0.6533], ["O", 0.8593, 0.3488, 0.6957], ["O", 0.3515, 0.6916, 0.9618], ["O", 0.7574, 0.754, 0.7576], ["Ti", 0.6625, 0.2455, 0.8672], ["O", 0.6916, 0.3299, 0.6503], ["O", 0.4013, 0.0821, 0.7503], ["O", 0.9305, 0.9479, 0.9626], ["O", 0.0458, 0.8792, 0.9054], ["O", 0.1266, 0.4401, 0.7081], ["O", 0.8809, 0.6816, 0.9588], ["O", 0.5088, 0.9722, 0.6528], ["O", 0.1371, 0.5905, 0.8595], ["Ti", 0.8144, 0.937, 0.9346], ["O", 0.8793, 0.1656, 0.6519], ["O", 0.3277, 0.071, 0.9071], ["O", 0.2541, 0.4473, 0.7575], ["O", 0.9052, 0.8513, 0.8135], ["O", 0.6425, 0.2652, 0.9082], ["Ti", 0.8354, 0.4865, 0.6759], ["O", 0.5146, 0.0657, 0.866], ["Ti", 0.3403, 0.9966, 0.9416], ["Ti", 0.4019, 0.4707, 0.9246], ["Ti", 0.5361, 0.8456, 0.6709], ["O", 0.3542, 0.3967, 0.8578], ["O", 0.6584, 0.4082, 0.6966], ["Ti", 0.2749, 0.0973, 0.7249], ["O", 0.8561, 0.6485, 0.6535], ["O", 0.6511, 0.9289, 0.9109], ["O", 0.5188, 0.9392, 0.7496], ["O", 0.6536, 0.8501, 0.9616], ["O", 0.7351, 0.1448, 0.8413], ["O", 0.6246, 0.6336, 0.7003], ["O", 0.7122, 0.9014, 0.8527], ["P", 0.5357, 0.0796, 0.7414], ["Ti", 0.2793, 0.741, 0.8784], ["O", 0.0621, 0.5339, 0.9644], ["Ti", 0.0197, 0.8256, 0.6776], ["Ti", 0.9276, 0.2736, 0.8384], ["O", 0.7826, 0.7877, 0.91], ["O", 0.5957, 0.3435, 0.8494], ["O", 0.4795, 0.9088, 0.811], ["O", 0.4297, 0.6852, 0.6443]]}, "structure_after_r2scan": {"lattice_angstrom": [[9.567, 5.524, 0.0], [-9.567, 5.524, 0.0], [0.0, 0.0, 45.85]], "sites_fractional": [["Ga", 0.0007, 0.4983, 0.612], ["Ga", 0.1661, 0.8326, 0.6123], ["Ga", 0.0008, 0.9963, 0.6128], ["Ga", 0.1683, 0.338, 0.612], ["Ga", 0.3432, 0.6703, 0.608], ["Ga", 0.3427, 0.167, 0.6133], ["Ga", 0.4993, 0.4973, 0.612], ["Ga", 0.6706, 0.8359, 0.6108], ["Ga", 0.5011, 0.9981, 0.6124], ["Ga", 0.6702, 0.3328, 0.6106], ["Ga", 0.8361, 0.6645, 0.6133], ["Ga", 0.837, 0.165, 0.612], ["N", 0.1698, 0.6664, 0.599], ["N", 0.3341, 0.9971, 0.5983], ["N", 0.1716, 0.1678, 0.6011], ["N", 0.3349, 0.4981, 0.5963], ["N", 0.5074, 0.8394, 0.5958], ["N", 0.5037, 0.3339, 0.5976], ["N", 0.6683, 0.6654, 0.5994], ["N", 0.8393, 0.0011, 0.5973], ["N", 0.669, 0.1641, 0.5985], ["N", 0.8362, 0.5005, 0.5974], ["N", 0.9996, 0.8314, 0.5977], ["N", 0.0009, 0.3327, 0.5975], ["Ga", 0.1664, 0.6667, 0.5556], ["Ga", 0.3335, 0.9995, 0.5557], ["Ga", 0.1675, 0.1668, 0.5566], ["Ga", 0.3335, 0.499, 0.5546], ["Ga", 0.5017, 0.8352, 0.5543], ["Ga", 0.5003, 0.3335, 0.5553], ["Ga", 0.6671, 0.6663, 0.556], ["Ga", 0.8345, 0.0005, 0.5552], ["Ga", 0.6669, 0.1658, 0.5557], ["Ga", 0.8338, 0.5005, 0.5553], ["Ga", 0.9994, 0.8329, 0.5556], ["Ga", 1.0, 0.3333, 0.5553], ["N", 0.0, 0.5, 0.5413], ["N", 0.1667, 0.8333, 0.5413], ["N", 0.0, 0.0, 0.5413], ["N", 0.1667, 0.3333, 0.5413], ["N", 0.3333, 0.6667, 0.5413], ["N", 0.3333, 0.1667, 0.5413], ["N", 0.5, 0.5, 0.5413], ["N", 0.6667, 0.8333, 0.5413], ["N", 0.5, 0.0, 0.5413], ["N", 0.6667, 0.3333, 0.5413], ["N", 0.8333, 0.6667, 0.5413], ["N", 0.8333, 0.1667, 0.5413], ["Ga", 0.0, 0.5, 0.4987], ["Ga", 0.1667, 0.8333, 0.4987], ["Ga", 0.0, 0.0, 0.4987], ["Ga", 0.1667, 0.3333, 0.4987], ["Ga", 0.3333, 0.6667, 0.4987], ["Ga", 0.3333, 0.1667, 0.4987], ["Ga", 0.5, 0.5, 0.4987], ["Ga", 0.6667, 0.8333, 0.4987], ["Ga", 0.5, 0.0, 0.4987], ["Ga", 0.6667, 0.3333, 0.4987], ["Ga", 0.8333, 0.6667, 0.4987], ["Ga", 0.8333, 0.1667, 0.4987], ["N", 0.1667, 0.6667, 0.4847], ["N", 0.3333, 1.0, 0.4847], ["N", 0.1667, 0.1667, 0.4847], ["N", 0.3333, 0.5, 0.4847], ["N", 0.5, 0.8333, 0.4847], ["N", 0.5, 0.3333, 0.4847], ["N", 0.6667, 0.6667, 0.4847], ["N", 0.8333, 1.0, 0.4847], ["N", 0.6667, 0.1667, 0.4847], ["N", 0.8333, 0.5, 0.4847], ["N", 0.0, 0.8333, 0.4847], ["N", 1.0, 0.3333, 0.4847], ["Ga", 0.1667, 0.6667, 0.442], ["Ga", 0.3333, 1.0, 0.442], ["Ga", 0.1667, 0.1667, 0.442], ["Ga", 0.3333, 0.5, 0.442], ["Ga", 0.5, 0.8333, 0.442], ["Ga", 0.5, 0.3333, 0.442], ["Ga", 0.6667, 0.6667, 0.442], ["Ga", 0.8333, 1.0, 0.442], ["Ga", 0.6667, 0.1667, 0.442], ["Ga", 0.8333, 0.5, 0.442], ["Ga", 0.0, 0.8333, 0.442], ["Ga", 1.0, 0.3333, 0.442], ["N", 0.0, 0.5, 0.428], ["N", 0.1667, 0.8333, 0.428], ["N", 0.0, 0.0, 0.428], ["N", 0.1667, 0.3333, 0.428], ["N", 0.3333, 0.6667, 0.428], ["N", 0.3333, 0.1667, 0.428], ["N", 0.5, 0.5, 0.428], ["N", 0.6667, 0.8333, 0.428], ["N", 0.5, 0.0, 0.428], ["N", 0.6667, 0.3333, 0.428], ["N", 0.8333, 0.6667, 0.428], ["N", 0.8333, 0.1667, 0.428], ["Ga", 0.0, 0.5, 0.3854], ["Ga", 0.1667, 0.8333, 0.3854], ["Ga", 0.0, 0.0, 0.3854], ["Ga", 0.1667, 0.3333, 0.3854], ["Ga", 0.3333, 0.6667, 0.3854], ["Ga", 0.3333, 0.1667, 0.3854], ["Ga", 0.5, 0.5, 0.3854], ["Ga", 0.6667, 0.8333, 0.3854], ["Ga", 0.5, 0.0, 0.3854], ["Ga", 0.6667, 0.3333, 0.3854], ["Ga", 0.8333, 0.6667, 0.3854], ["Ga", 0.8333, 0.1667, 0.3854], ["N", 0.1667, 0.6667, 0.3714], ["N", 0.3333, 1.0, 0.3714], ["N", 0.1667, 0.1667, 0.3714], ["N", 0.3333, 0.5, 0.3714], ["N", 0.5, 0.8333, 0.3714], ["N", 0.5, 0.3333, 0.3714], ["N", 0.6667, 0.6667, 0.3714], ["N", 0.8333, 1.0, 0.3714], ["N", 0.6667, 0.1667, 0.3714], ["N", 0.8333, 0.5, 0.3714], ["N", 0.0, 0.8333, 0.3714], ["N", 1.0, 0.3333, 0.3714], ["H", 0.3333, 1.0, 0.3492], ["H", 0.1667, 0.1667, 0.3492], ["H", 0.3333, 0.5, 0.3492], ["H", 0.5, 0.8333, 0.3492], ["H", 0.6667, 0.6667, 0.3492], ["H", 0.6667, 0.1667, 0.3492], ["H", 0.8333, 0.5, 0.3492], ["H", 0.0, 0.8333, 0.3492], ["H", 1.0, 0.3333, 0.3492], ["Ga", 0.0021, 0.5036, 0.0021], ["Ga", 0.1666, 0.8341, 0.0009], ["Ga", 0.9927, 0.9964, 0.9996], ["Ga", 0.1577, 0.3301, 0.9986], ["Ga", 0.3316, 0.6679, 0.0015], ["Ga", 0.3315, 0.1649, 0.0011], ["Ga", 0.4894, 0.4968, 0.9997], ["Ga", 0.6651, 0.8352, 0.0012], ["Ga", 0.4982, 0.999, 0.0003], ["Ga", 0.6636, 0.3384, 0.9978], ["Ga", 0.8363, 0.6693, 0.9983], ["Ga", 0.8313, 0.1679, 0.0009], ["N", 0.1677, 0.6707, 0.0158], ["N", 0.3333, 0.999, 0.0152], ["N", 0.1623, 0.1652, 0.0127], ["N", 0.3235, 0.4966, 0.0142], ["N", 0.4992, 0.8345, 0.0151], ["N", 0.4983, 0.335, 0.0135], ["N", 0.6641, 0.6641, 0.0119], ["N", 0.8301, 0.0018, 0.0151], ["N", 0.664, 0.171, 0.0123], ["N", 0.831, 0.5005, 0.013], ["N", 0.9998, 0.8341, 0.014], ["N", 0.9964, 0.3334, 0.0147], ["Ga", 0.1673, 0.6678, 0.0574], ["Ga", 0.3333, 0.9993, 0.057], ["Ga", 0.1657, 0.1665, 0.0559], ["Ga", 0.3314, 0.4992, 0.0566], ["Ga", 0.4998, 0.8337, 0.057], ["Ga", 0.5003, 0.3337, 0.0563], ["Ga", 0.6666, 0.666, 0.0558], ["Ga", 0.8332, 0.0004, 0.057], ["Ga", 0.6662, 0.1676, 0.0559], ["Ga", 0.8327, 0.5, 0.056], ["Ga", 0.0002, 0.8334, 0.0564], ["Ga", 0.0001, 0.3333, 0.0568], ["N", 0.0, 0.5, 0.0706], ["N", 0.1667, 0.8333, 0.0706], ["N", 0.0, 0.0, 0.0706], ["N", 0.1667, 0.3333, 0.0706], ["N", 0.3333, 0.6667, 0.0706], ["N", 0.3333, 0.1667, 0.0706], ["N", 0.5, 0.5, 0.0706], ["N", 0.6667, 0.8333, 0.0706], ["N", 0.5, 0.0, 0.0706], ["N", 0.6667, 0.3333, 0.0706], ["N", 0.8333, 0.6667, 0.0706], ["N", 0.8333, 0.1667, 0.0706], ["Ga", 0.0, 0.5, 0.1133], ["Ga", 0.1667, 0.8333, 0.1133], ["Ga", 0.0, 0.0, 0.1133], ["Ga", 0.1667, 0.3333, 0.1133], ["Ga", 0.3333, 0.6667, 0.1133], ["Ga", 0.3333, 0.1667, 0.1133], ["Ga", 0.5, 0.5, 0.1133], ["Ga", 0.6667, 0.8333, 0.1133], ["Ga", 0.5, 0.0, 0.1133], ["Ga", 0.6667, 0.3333, 0.1133], ["Ga", 0.8333, 0.6667, 0.1133], ["Ga", 0.8333, 0.1667, 0.1133], ["N", 0.1667, 0.6667, 0.1273], ["N", 0.3333, 1.0, 0.1273], ["N", 0.1667, 0.1667, 0.1273], ["N", 0.3333, 0.5, 0.1273], ["N", 0.5, 0.8333, 0.1273], ["N", 0.5, 0.3333, 0.1273], ["N", 0.6667, 0.6667, 0.1273], ["N", 0.8333, 1.0, 0.1273], ["N", 0.6667, 0.1667, 0.1273], ["N", 0.8333, 0.5, 0.1273], ["N", 0.0, 0.8333, 0.1273], ["N", 1.0, 0.3333, 0.1273], ["Ga", 0.1667, 0.6667, 0.1699], ["Ga", 0.3333, 1.0, 0.1699], ["Ga", 0.1667, 0.1667, 0.1699], ["Ga", 0.3333, 0.5, 0.1699], ["Ga", 0.5, 0.8333, 0.1699], ["Ga", 0.5, 0.3333, 0.1699], ["Ga", 0.6667, 0.6667, 0.1699], ["Ga", 0.8333, 1.0, 0.1699], ["Ga", 0.6667, 0.1667, 0.1699], ["Ga", 0.8333, 0.5, 0.1699], ["Ga", 0.0, 0.8333, 0.1699], ["Ga", 1.0, 0.3333, 0.1699], ["N", 0.0, 0.5, 0.1839], ["N", 0.1667, 0.8333, 0.1839], ["N", 0.0, 0.0, 0.1839], ["N", 0.1667, 0.3333, 0.1839], ["N", 0.3333, 0.6667, 0.1839], ["N", 0.3333, 0.1667, 0.1839], ["N", 0.5, 0.5, 0.1839], ["N", 0.6667, 0.8333, 0.1839], ["N", 0.5, 0.0, 0.1839], ["N", 0.6667, 0.3333, 0.1839], ["N", 0.8333, 0.6667, 0.1839], ["N", 0.8333, 0.1667, 0.1839], ["Ga", 0.0, 0.5, 0.2266], ["Ga", 0.1667, 0.8333, 0.2266], ["Ga", 0.0, 0.0, 0.2266], ["Ga", 0.1667, 0.3333, 0.2266], ["Ga", 0.3333, 0.6667, 0.2266], ["Ga", 0.3333, 0.1667, 0.2266], ["Ga", 0.5, 0.5, 0.2266], ["Ga", 0.6667, 0.8333, 0.2266], ["Ga", 0.5, 0.0, 0.2266], ["Ga", 0.6667, 0.3333, 0.2266], ["Ga", 0.8333, 0.6667, 0.2266], ["Ga", 0.8333, 0.1667, 0.2266], ["N", 0.1667, 0.6667, 0.2405], ["N", 0.3333, 1.0, 0.2405], ["N", 0.1667, 0.1667, 0.2405], ["N", 0.3333, 0.5, 0.2405], ["N", 0.5, 0.8333, 0.2405], ["N", 0.5, 0.3333, 0.2405], ["N", 0.6667, 0.6667, 0.2405], ["N", 0.8333, 1.0, 0.2405], ["N", 0.6667, 0.1667, 0.2405], ["N", 0.8333, 0.5, 0.2405], ["N", 0.0, 0.8333, 0.2405], ["N", 1.0, 0.3333, 0.2405], ["H", 0.3333, 1.0, 0.2628], ["H", 0.1667, 0.1667, 0.2628], ["H", 0.3333, 0.5, 0.2628], ["H", 0.5, 0.8333, 0.2628], ["H", 0.6667, 0.6667, 0.2628], ["H", 0.6667, 0.1667, 0.2628], ["H", 0.8333, 0.5, 0.2628], ["H", 0.0, 0.8333, 0.2628], ["H", 1.0, 0.3333, 0.2628], ["O", 0.0931, 0.3329, 0.8648], ["O", 0.4512, 0.782, 0.8663], ["O", 0.9716, 0.4729, 0.6518], ["Ti", 0.0154, 0.6375, 0.7395], ["P", 0.6464, 0.3875, 0.9243], ["Ti", 0.03, 0.488, 0.8899], ["O", 0.3477, 0.4535, 0.7056], ["O", 0.6895, 0.8718, 0.6505], ["Ti", 0.5239, 0.8267, 0.7833], ["O", 0.6779, 0.9271, 0.7012], ["O", 0.2136, 0.5787, 0.9081], ["O", 0.4791, 0.662, 0.8019], ["Ti", 0.5322, 0.2221, 0.678], ["Ti", 0.6181, 0.7541, 0.8834], ["O", 0.1958, 0.6796, 0.7414], ["O", 0.6036, 0.6167, 0.8622], ["O", 0.9107, 0.3545, 0.8048], ["Ti", 0.8248, 0.9623, 0.8214], ["O", 0.3819, 0.6978, 0.6948], ["O", 0.2356, 0.3303, 0.9066], ["O", 0.164, 0.1456, 0.8674], ["O", 0.3405, 0.1323, 0.9627], ["O", 0.9833, 0.1716, 0.6985], ["O", 0.3438, 0.8367, 0.9168], ["Ti", 0.5591, 0.9564, 0.8456], ["O", 0.6484, 0.1927, 0.759], ["O", 0.7635, 0.5227, 0.9109], ["P", 0.9688, 0.2371, 0.9398], ["Ti", 0.8185, 0.7064, 0.7878], ["Ti", 0.9842, 0.3331, 0.6774], ["O", 0.4572, 0.4676, 0.6515], ["O", 0.4028, 0.1612, 0.6507], ["O", 0.3972, 0.2398, 0.7034], ["O", 0.0304, 0.6389, 0.911], ["O", 0.9671, 0.349, 0.9213], ["O", 0.1004, 0.2897, 0.9591], ["Ti", 0.5017, 0.8383, 0.9365], ["Ti", 0.8411, 0.2981, 0.7684], ["Ti", 0.5118, 0.4468, 0.7132], ["O", 0.4624, 0.6841, 0.7492], ["O", 0.1678, 0.1675, 0.7404], ["O", 0.4878, 0.6568, 0.9149], ["Ti", 0.4143, 0.508, 0.7769], ["O", 0.9425, 0.224, 0.755], ["P", 0.2121, 0.3013, 0.8731], ["O", 0.5424, 0.1028, 0.7087], ["O", 0.5181, 0.4601, 0.751], ["O", 0.9595, 0.14, 0.8244], ["O", 0.8655, 0.3643, 0.8678], ["O", 0.7078, 0.9426, 0.7916], ["O", 0.1717, 0.3924, 0.6513], ["O", 0.1882, 0.835, 0.9601], ["O", 0.2253, 0.8695, 0.8652], ["Ti", 0.857, 0.0076, 0.6769], ["O", 0.148, 0.939, 0.7049], ["O", 0.8743, 0.872, 0.7014], ["O", 0.6873, 0.5614, 0.8088], ["Ti", 0.9022, 0.7072, 0.9215], ["O", 0.6603, 0.3746, 0.9573], ["O", 0.9685, 0.7134, 0.7686], ["O", 0.4102, 0.3927, 0.8048], ["O", 0.1338, 0.8298, 0.6517], ["O", 0.9441, 0.1163, 0.9191], ["Ti", 0.182, 0.9919, 0.8828], ["O", 0.9046, 0.4574, 0.7496], ["Ti", 0.2965, 0.6005, 0.7285], ["Ti", 0.5365, 0.4634, 0.835], ["Ti", 0.3432, 0.5175, 0.6682], ["Ti", 0.0971, 0.2841, 0.7332], ["O", 0.4184, 0.4649, 0.9622], ["O", 0.8372, 0.1665, 0.9602], ["O", 0.9528, 0.6487, 0.7019], ["O", 0.4916, 0.9867, 0.9592], ["O", 0.5125, 0.3914, 0.9163], ["Ti", 0.7079, 0.7907, 0.7213], ["Ti", 0.1785, 0.6632, 0.941], ["O", 0.9763, 0.9639, 0.6533], ["O", 0.8503, 0.3476, 0.6955], ["O", 0.344, 0.6897, 0.9615], ["O", 0.7431, 0.7581, 0.7586], ["Ti", 0.6583, 0.2434, 0.8668], ["O", 0.6821, 0.3305, 0.6506], ["O", 0.3869, 0.0752, 0.7508], ["O", 0.9284, 0.9511, 0.9621], ["O", 0.0425, 0.8827, 0.9065], ["O", 0.116, 0.4349, 0.7083], ["O", 0.8729, 0.6825, 0.9588], ["O", 0.5046, 0.9744, 0.653], ["O", 0.1286, 0.5942, 0.8589], ["Ti", 0.8098, 0.9378, 0.9344], ["O", 0.8721, 0.1637, 0.6518], ["O", 0.3247, 0.0731, 0.9071], ["O", 0.2389, 0.44, 0.7577], ["O", 0.8943, 0.8501, 0.8136], ["O", 0.6429, 0.2644, 0.9082], ["Ti", 0.8264, 0.4856, 0.6759], ["O", 0.5117, 0.0624, 0.8669], ["Ti", 0.3364, 0.9977, 0.9415], ["Ti", 0.4015, 0.4679, 0.9245], ["Ti", 0.5283, 0.8462, 0.6713], ["O", 0.3513, 0.3975, 0.8588], ["O", 0.649, 0.4097, 0.6966], ["Ti", 0.2635, 0.0936, 0.725], ["O", 0.8491, 0.648, 0.6535], ["O", 0.6444, 0.9264, 0.911], ["O", 0.5087, 0.936, 0.7499], ["O", 0.6497, 0.8495, 0.9615], ["O", 0.729, 0.1446, 0.8403], ["O", 0.6171, 0.6358, 0.7015], ["O", 0.7072, 0.9026, 0.8536], ["P", 0.523, 0.0756, 0.7421], ["Ti", 0.2735, 0.7426, 0.8779], ["O", 0.0538, 0.5358, 0.9641], ["Ti", 0.0118, 0.8236, 0.6771], ["Ti", 0.9226, 0.2741, 0.838], ["O", 0.7766, 0.7874, 0.9097], ["O", 0.59, 0.34, 0.849], ["O", 0.4639, 0.902, 0.8117], ["O", 0.4148, 0.6861, 0.645]]}, "definitions": "The barrier for holes is the channel's valence edge less the insulator's, and that for electrons is the insulator's conduction edge less the channel's. By our own rule, the glass's valence edge passes over one filled level for every 20 anions, which in oxides usually puts it 0.2 to 0.7 eV under the highest, and with nitrogen can put it further. Its conduction edge passes over up to as many empty levels that are spread over fewer than ten atoms.", "run_times": ["r²SCAN and HSE06 on the channel's crystal (4 atoms): 11 s on 16 vCPUs (Intel Xeon).", "melt, quench and vibrations of the glass with PET-MAD, 6 runs (107 atoms): 1,741 to 2,108 s each on 4 vCPUs (AMD EPYC).", "r²SCAN relaxation of the glass in the DFT code, 6 runs (107 atoms): 352 to 681 s each on 16 vCPUs (AMD EPYC, Intel Xeon).", "levels of the glass in the DFT code, once with HSE06 and twice with dielectric-dependent PBE0, 6 runs (107 atoms): 315 to 547 s each on 16 vCPUs (AMD EPYC, Intel Xeon).", "melt and quench of the insulator on the channel with PET-MAD, 10 runs (287 atoms): 786 to 1,757 s each on 16 vCPUs (AMD EPYC, Intel Xeon).", "r²SCAN relaxation of the stack in the DFT code, 10 runs (377 atoms): 444 to 1,062 s each on 16 vCPUs (AMD EPYC, Intel Xeon)."]}